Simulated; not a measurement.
{"property": "core-level binding energies and their shifts (XPS)", "surface": "4H-SiC(0001), with one OH on each top Si atom", "species": "What this step leaves on the surface.", "step": "First ligand exchange, on 4H-SiC(0001), with one OH on each top Si atom: SiMe₃(NMe₂) binds at O–H and loses NMe₂ as HNMe₂", "equation": "O–H* + SiMe₃(NMe₂) → O–SiMe₃* + HNMe₂", "notation": "A star marks what is bound to the surface. Me is methyl and NMe₂ is dimethylamido.", "molecules": ["SiMe₃(NMe₂), (dimethylamino)trimethylsilane (DMATMS)", "HNMe₂, dimethylamine"], "structure_from": "r²SCAN+rVV10 in our DFT code relaxed it, after a search with a learned potential. In that functional the step's energy is -0.45 eV, where a negative one is downhill. That doesn't show that the step occurs, and the product may have lower forms.", "series": ["Core levels after a step on several surfaces: SiMe₃(NMe₂) binds at X–H and loses NMe₂ as HNMe₂, changing the surface"], "slab": "The slab was cut from the bulk crystal, with 4 bilayers and an H-capped back. The lowest bilayer and its H are held. The best arrangements from annealing with the learned potential PET-MAD-S were at most 0.01 eV lower in DFT. Here its cell has 51 C, 49 Si, 12 O and 32 H in all, on 0.98 nm², which makes 1.02 of the added species per nm². The full, ordered layer is an idealised ending. It ends on a hexagonally stacked bilayer, which is one of this polytype's two sorts of terrace.", "definition": "A binding energy is the energy that takes one electron out of that atom's core shell, with the other electrons relaxed and the nuclei held, as in the main line of an X-ray photoelectron spectrum (XPS). It counts from the clean face's vacuum level, with the substrate's own lines held where they are on the clean face, as spectra are aligned in practice. A measured spectrum counts from the sample's Fermi level, and so lies several eV lower, so it's the distances between the lines here, the substrate's included, that compare with one. A shift is this line less the other, so that a positive one is a higher binding energy. Its initial-state part is the change in the depth of the shell's Kohn–Sham level without a hole, and its final-state part is the rest, which is negative where the hole is better screened. Satellites, multiplets and vibrations are left out.", "method": "Plane-wave PAW DFT in VASP 6.6.1, in r²SCAN, HSE06 and PBEsol, all on that one structure, with a cutoff of 450 eV, real-space projectors, Gaussian smearing of 0.05 eV, the Γ point, and the Coulomb kernel cut off across the vacuum. The PAW files are C, Si_GW, O and H. Each energy is the difference of two self-consistent total energies, with and without the hole (ΔSCF). The hole is spherical and has no spin, and the rest of the core is frozen. The runs have no spin. The electron leaves the slab. Our own classical correction turns the thin slab, with a hole in every cell, into a thick solid with one hole. It treats the hole as a charge in a layered dielectric (after Komsa and Pasquarello, Phys. Rev. Lett. 110, 095505, 2013), whose permittivity is the slab's own answer to a field in r²SCAN. With a hole the bands' fillings are held, with few or no empty bands, so VASP's warnings of too few bands and of their order are expected. The energy is minimised until a step gains under 3 meV, or for at most 16 steps (twice, if those still gain over 30), in PBEsol from the ground state's orbitals, and then in each other functional from the last one's. That aims at the state which grows out of the ground state, though where the hole pulls an empty level down, electrons can drift into it. Charges are Bader's, from critic2, and count the hole's own. They're only a rough guide to a shift, since a hole makes its atom's basin swell, and the border between two atoms of one element moves easily. So a species' gain of Bader electrons overstates what the hole draws from the slab, most of all where its atom is bonded to the surface. A bond here is a distance within about 0.4 Å of the sum of two covalent radii. For H that is 0.3 Å, so a line's fragment may be named without an H that bridges to the surface.", "scale": "The calculation gives only differences, so each functional is made to match one measured line of each element, which no shift depends on: Si 2p3/2 at 107.1 eV in SiH4 gas (our estimate from the 107.3 eV that Ozaki et al., 2016 give for Si 2p, which we take for the doublet's centre); C 1s at 290.84 eV in CH4 gas (as given by Wang and Chong, 2025); O 1s at 539.9 eV in H2O gas (as given by Ozaki et al., 2016).", "known_errors": "Our lab check was on bare and ended faces of Si, Ge, diamond and SiC, small organic molecules on Si and Ge, and bare III–V faces. r²SCAN missed 31 measured shifts between two lines of one element in one sample by 0.12 eV on average, or 25% of their mean size (HSE06 by 0.12 eV and PBEsol by 0.14 eV), and by 0.6 at most, and had the right sign in 24 of the 25 of 0.2 eV or more. It missed 6 distances between lines of unlike elements by 0.17 eV on average, or 0.06% (HSE06 by 0.16 eV and PBEsol by 0.24 eV), and by 0.3 at most. In a change of those from one species or surface to another it missed by 0.23 eV, or 25% of the changes' mean size. That met our own marks. It had no case like this one, with such a species on this sort of substrate, so these values' errors may be larger. On the molecules by which we chose the PAW files, r²SCAN's shifts differed on average from those of all-electron PySCF, whose whole core relaxes, by 0.18 eV for Si (7%; 6 molecules; 0.11 eV in the final-state part alone), 0.05 eV for C (1%; 10 molecules; 0.03 eV in the final-state part alone) and 0.03 eV for O (2%; 8 molecules; 0.05 eV in the final-state part alone). In tests on a few insulators and semiconductors, a line moved by 0.03 eV on average and 0.16 at most with the holes twice as far apart, at the same coverage (21 holes, in PBEsol); by 0.03 eV on average and 0.10 at most with a thicker slab (9 holes, in PBEsol); by 0.01 eV on average and 0.08 at most with a finer k-mesh (15 holes, in PBEsol); by 0.03 eV on average and 0.13 at most with a cutoff of 600 eV and exact projectors (9 holes, in r²SCAN). Between our thin slabs of one compound, the distance of the substrate's own lines from each other varies by up to about 0.4 eV (0.7 in SrTiO₃). No shift of a surface species from a free molecule was checked against measurements, and such a one also has the error of the face's vacuum level. The lines are for this coverage, and include the field of the species in the other cells. In three PBEsol tests outside metals, a quarter of the coverage moved a line by 0.14 to 0.37 eV, or 14 to 27% of the species' change to the vacuum level. A line also depends on its structure: bonds 0.02 Å shorter moved one molecule's Hf 4f by 0.22 eV.", "substrate": {"about": "Its own lines are of a hole on one atom near the clean slab's middle, which is only 6 Å under its outermost atoms, moved by their initial-state shifts to the mean of that element's atoms there.", "binding_energy_eV": {"Si 2p3/2": {"r²SCAN": 105.33, "HSE06": 105.47, "PBEsol": 105.29}, "C 1s": {"r²SCAN": 287.65, "HSE06": 287.85, "PBEsol": 287.87}}, "electronic_permittivity_in_the_slab's_middle_in_r²SCAN": 6.6, "change_of_the_vacuum_level_from_the_clean_face's_in_r²SCAN_eV": -0.22}, "lines": [{"line": "Si 2p3/2", "atom": "Si1", "which_is": "Si in C3H9Si, bonded to 3 C, and to O of the surface", "atoms_like_it_with_itself": 1, "bond_lengths_ang": {"C": [1.86, 1.87, 1.88], "surface O": [1.66]}, "height_over_the_clean_face's_outermost_heavy_atom_ang": 1.7, "binding_energy_eV": {"r²SCAN": 105.75, "HSE06": 105.79, "PBEsol": 105.69}, "shifts": [{"from": "the substrate's own line", "eV": {"r²SCAN": 0.42, "HSE06": 0.32, "PBEsol": 0.4}, "initial-state_part_in_r²SCAN_eV": -0.73, "final-state_part_in_r²SCAN_eV": 1.15}, {"from": "free SiMe3(NMe2)'s Si bonded to N and 3 C", "eV": {"r²SCAN": -0.1, "HSE06": -0.09, "PBEsol": -0.16}, "initial-state_part_in_r²SCAN_eV": 0.89, "final-state_part_in_r²SCAN_eV": -0.99}], "in_r²SCAN": {"bader_charge_without_and_with_the_hole_e": [2.91, 2.19], "species'_gain_of_bader_electrons_with_the_hole": 0.22, "correction_for_the_hole's_images_already_included_eV": 3.84}}, {"line": "C 1s", "atom": "C2", "which_is": "C in C3H9Si, bonded to 3 H and Si", "atoms_like_it_with_itself": 3, "bond_lengths_ang": {"H": [1.09, 1.09, 1.09], "Si": [1.87]}, "height_over_the_clean_face's_outermost_heavy_atom_ang": 2.5, "binding_energy_eV": {"r²SCAN": 288.92, "HSE06": 288.96, "PBEsol": 288.96}, "shifts": [{"from": "the substrate's own line", "eV": {"r²SCAN": 1.27, "HSE06": 1.11, "PBEsol": 1.09}, "initial-state_part_in_r²SCAN_eV": -0.51, "final-state_part_in_r²SCAN_eV": 1.78}, {"from": "free SiMe3(NMe2)'s C bonded to 3 H and Si", "eV": {"r²SCAN": -0.75, "HSE06": -0.74, "PBEsol": -0.78}, "initial-state_part_in_r²SCAN_eV": 0.32, "final-state_part_in_r²SCAN_eV": -1.07}], "in_r²SCAN": {"bader_charge_without_and_with_the_hole_e": [-0.72, -1.39], "species'_gain_of_bader_electrons_with_the_hole": 0.09, "range_of_the_like_atoms'_initial-state_shifts_from_this_one_eV": [-0.24, 0.06], "correction_for_the_hole's_images_already_included_eV": 3.95}}, {"line": "O 1s", "atom": "O3", "which_is": "surface O bonded to Si, and to Si of the species", "atoms_like_it_with_itself": 1, "bond_lengths_ang": {"Si": [1.64], "species Si": [1.66]}, "height_over_the_clean_face's_outermost_heavy_atom_ang": 0.1, "binding_energy_eV": {"r²SCAN": 536.2, "HSE06": 536.14, "PBEsol": 536.18}, "in_r²SCAN": {"bader_charge_without_and_with_the_hole_e": [-1.64, -0.94], "correction_for_the_hole's_images_already_included_eV": 3.49}}], "agreement_of_the_functionals": {"shifts_whose_sign_they_agree_on": 3, "shifts_whose_sign_they_disagree_on": 0, "other_shifts_within_0.1_eV_of_zero_in_one_or_more": 1, "their_mean_span": "0.10 eV, or 16% of the shifts' mean size"}, "clean_face's_top_atoms'_binding_energies_in_r²SCAN_eV": ["O bonded to H and Si, 0.0 Å deep: 536.83", "Si bonded to O and 3 C, 1.6 Å deep: 105.71", "C bonded to 4 Si, 2.3 Å deep: 287.61"], "structure": {"about": "In Å, with z along the outward normal. The atoms with lines are numbered, and the rest of the species and the slab's nearest atoms follow.", "cell_ang": [[10.652, 0.0, 0.0], [-5.326, 9.225, 0.0], [0.0, 0.0, 25.0]], "atoms": ["Si1 0.00 0.00 0.00", "C2 -0.04 1.71 0.77", "O3 0.13 0.01 -1.66", "C 1.50 -0.83 0.75", "H 2.45 -0.32 0.54", "H 1.36 -0.79 1.83", "H 1.60 -1.89 0.50", "H 0.82 2.34 0.54", "H -0.03 1.54 1.85", "H -0.95 2.26 0.55", "C -1.48 -0.87 0.72", "H -2.40 -0.34 0.50", "H -1.33 -0.85 1.81", "H -1.58 -1.90 0.41", "Si 0.07 0.03 -3.29", "H 2.18 -1.24 -1.25", "H -0.61 2.83 -1.32", "H -3.43 -1.11 -1.39", "H 2.08 2.18 -1.36", "O -2.62 -1.49 -1.77", "O 0.21 3.09 -1.77", "H -0.61 -3.47 -1.32", "O 2.96 -1.46 -1.77", "O -2.51 1.67 -1.73", "C 1.84 0.05 -3.97", "C -0.81 -1.51 -3.96", "O 0.21 -3.13 -1.73", "C -0.81 1.56 -3.97", "H 4.70 -0.48 -1.37", "H 2.03 -4.20 -1.33", "H -3.33 2.03 -1.34", "O 2.84 1.70 -1.73", "H -3.27 -4.06 -1.35", "O -2.49 -4.48 -1.75", "Si 2.76 -1.49 -3.41", "Si 2.74 1.59 -3.39", "Si 0.08 -3.05 -3.38", "Si 0.08 3.11 -3.41"]}, "run_times": ["the ground state of a slab in VASP, in PBEsol and then r²SCAN and then HSE06, with its answer to a field (144 atoms): 861 s on 16 vCPUs (AMD EPYC).", "a core hole of a slab in VASP, in PBEsol and then r²SCAN and then HSE06, 3 runs (144 atoms): 593 to 719 s each on 16 vCPUs (AMD EPYC)."]}